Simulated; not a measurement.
{"material": "amorphous Si₇₅Ba₂₅ oxynitride with 53% N", "family": "silicate glasses and oxynitrides", "design": {"base": "Si", "second": "Ba", "second_percent": 25, "third": null, "third_percent": 0, "fourth": null, "fourth_percent": 0, "nitrogen": 53}, "nominal_atomic_percent": {"Ba": 10.49, "N": 30.76, "O": 27.28, "Si": 31.47}, "method": "One cell of this glass, which learned potentials quenched from the melt and DFT then relaxed. One cell's values scatter about the glass's. Springs kept the hot anions from pairing. So fast a quench leaves more disorder than a real glass has, and the composition may really crystallise or unmix. VASP then calculated the cells in r²SCAN+rVV10 at one k-point, without spin. A cell counts as relaxed if no force is over 0.15 eV/Å. A learned potential proposes how the ions follow a strain or a field, and directions in which it slides are pinned. That can leave one cell's modulus a fifth too high. The moduli are Voigt's averages, an upper bound. Neighbours are counted within 1.32 times the cation's usual distance to its three nearest anions, and their means are over the cations. The mean bond length averages each kind of bond's median. The formation energy is from the elements' crystals and molecules, whose runs had their own cutoff and k-meshes, with no correction. The electrons' responses are plain r²SCAN's. The spectrum is of independent electrons on a finer mesh, with the empty bands raised by HSE06's shift. Tauc's line is fitted where α is 30,000 to 200,000 per cm, and no gap is given where it ends well below the cells' lowest transitions. The index is at 633 nm, from ε∞ in a finite field, with that spectrum's dispersion.", "check_against_measurements": {"summary": "Against measurements on dense films and bulk glasses of oxides and oxynitrides, this method's mean error, and its root-mean-square error in a change, were: density 1% low and 5% (45 cases); Young's modulus 18% low and 21% (29 cases); index 1% high and 3% (34 cases); dielectric constant κ 3% low and 37% (76 cases); Tauc gap 13% low and 23% (31 cases, and 1 with no value). Over amorphous materials of all sorts, they were 1% high and 2% for 50 bond lengths, and 1% high and 13% for 53 coordination numbers. No formation energy or thermal conductivity was compared.", "properties": {"density": {"bar": "met", "least_change_taken_as_resolved": "12%"}, "Young's modulus": {"bar": "missed, with an error in a change of 21% (23% among films), against a bar of 11% and 64% for predicting no change", "least_change_taken_as_resolved": "26%"}, "refractive index": {"bar": "missed, with an error in a change of 4.1% among films, against a bar of 3.5% and 19% for predicting no change", "least_change_taken_as_resolved": "7%"}, "dielectric constant κ": {"bar": "missed, with an error in a change of 37% (45% among films), against a bar of 15% and 90% for predicting no change", "least_change_taken_as_resolved": "57%"}, "Tauc gap": {"bar": "missed, with an error in a change of 23%, against a bar of 9% and 39% for predicting no change", "least_change_taken_as_resolved": "26%"}, "mean bond length": {"bar": "missed, with an error in a change of 2.7% among films, against a bar of 2% and 22% for predicting no change", "least_change_taken_as_resolved": "4%"}, "mean coordination number": {"bar": "missed, with an error in a change of 13% (15% among films), against a bar of 10% and 69% for predicting no change", "least_change_taken_as_resolved": "17%"}}}, "atoms_in_the_cell": {"Ba": 11, "N": 30, "O": 26, "Si": 30}, "density_g_per_cm3": 3.352, "youngs_modulus_gpa": 73.21, "mean_coordination": 4.659, "mean_bond_length_angstrom": 2.12, "formation_energy_ev_per_atom": -2.011, "bulk_modulus_gpa": 48.272, "shear_modulus_gpa": 29.349, "failures": [], "structure_from_the_learned_potential": {"cubic_cell_side_angstrom": 11.63, "positions_angstrom": {"Ba": [[2.485, 0.713, 2.852], [2.485, 3.23, 10.465], [6.329, 5.923, 1.941], [9.748, 9.15, 3.857], [6.909, 10.775, 0.706], [7.782, 3.338, 6.924], [1.599, 6.771, 7.462], [10.166, 5.337, 8.86], [8.955, 11.075, 8.584], [11.563, 2.007, 6.434], [1.788, 9.624, 11.4]], "N": [[4.603, 7.736, 3.601], [8.386, 2.013, 2.441], [11.064, 7.127, 10.965], [11.091, 2.001, 10.854], [6.566, 8.201, 5.492], [3.678, 5.21, 0.894], [8.249, 10.495, 5.998], [5.872, 10.356, 4.404], [5.925, 5.766, 5.261], [3.818, 7.473, 6.27], [1.744, 4.204, 2.997], [8.709, 8.415, 8.727], [5.443, 9.879, 7.037], [10.898, 5.314, 3.659], [10.848, 3.238, 1.788], [7.163, 1.218, 4.841], [9.892, 0.376, 4.297], [1.139, 4.66, 5.745], [3.739, 5.057, 4.493], [1.86, 0.483, 9.938], [0.849, 5.366, 1.038], [8.413, 6.625, 4.106], [11.18, 0.612, 1.777], [7.573, 6.394, 9.795], [9.082, 10.911, 1.743], [6.227, 3.64, 3.576], [2.723, 2.028, 7.614], [4.458, 0.614, 5.781], [5.979, 7.418, 8.124], [11.268, 9.266, 1.286]], "O": [[8.448, 0.903, 10.633], [11.13, 10.994, 10.95], [2.941, 9.702, 2.344], [5.511, 1.079, 3.032], [4.447, 0.272, 8.636], [10.135, 4.224, 6.178], [2.345, 6.967, 2.56], [1.63, 2.074, 0.927], [4.943, 3.249, 6.107], [8.1, 6.321, 6.842], [8.932, 8.547, 11.602], [9.825, 7.087, 1.904], [9.155, 3.044, 9.1], [11.201, 0.512, 8.507], [4.673, 6.469, 10.356], [6.872, 8.669, 2.502], [11.121, 6.71, 6.18], [2.74, 2.579, 4.909], [2.713, 10.855, 7.431], [6.552, 8.477, 10.642], [2.201, 7.032, 10.989], [9.078, 1.291, 6.723], [8.808, 3.33, 0.032], [4.121, 7.924, 0.875], [8.674, 4.784, 2.153], [0.92, 5.16, 9.833]], "Si": [[9.144, 3.325, 1.609], [0.738, 6.129, 11.137], [8.196, 8.013, 10.29], [0.146, 0.621, 9.987], [8.644, 0.434, 5.423], [5.673, 0.388, 4.545], [3.427, 8.184, 2.411], [3.681, 2.147, 6.236], [6.929, 2.15, 3.385], [9.458, 5.958, 3.037], [0.151, 4.519, 2.406], [9.607, 0.634, 2.675], [4.368, 6.593, 4.941], [9.308, 2.254, 10.496], [0.021, 2.0, 0.878], [6.748, 9.907, 5.86], [7.709, 7.199, 8.148], [5.196, 8.181, 6.844], [2.252, 4.198, 4.62], [10.404, 7.973, 0.623], [2.35, 5.414, 1.917], [10.609, 10.784, 0.949], [5.267, 4.246, 4.788], [5.955, 8.778, 3.777], [11.182, 5.262, 5.447], [3.656, 6.606, 11.626], [2.75, 0.576, 8.52], [4.329, 11.136, 7.162], [5.997, 7.152, 9.796], [7.385, 6.629, 5.352]]}}, "structure_relaxed_by_dft": {"cubic_cell_side_angstrom": 11.647, "positions_angstrom": {"Ba": [[2.438, 0.702, 2.939], [2.454, 3.237, 10.524], [6.336, 5.953, 1.948], [9.861, 9.141, 3.892], [6.923, 10.68, 0.765], [7.796, 3.336, 6.945], [1.644, 6.678, 7.432], [10.198, 5.409, 8.819], [8.985, 11.053, 8.604], [11.54, 2.028, 6.473], [1.82, 9.69, 11.488]], "N": [[4.594, 7.74, 3.611], [8.411, 2.007, 2.434], [11.027, 7.115, 10.977], [11.162, 2.011, 10.873], [6.568, 8.207, 5.494], [3.683, 5.275, 0.906], [8.28, 10.496, 5.987], [5.906, 10.367, 4.384], [5.939, 5.776, 5.232], [3.821, 7.486, 6.271], [1.744, 4.22, 2.994], [8.76, 8.376, 8.742], [5.456, 9.901, 7.027], [10.913, 5.321, 3.65], [10.878, 3.224, 1.804], [7.184, 1.199, 4.825], [9.929, 0.402, 4.321], [1.105, 4.621, 5.736], [3.735, 5.054, 4.529], [1.882, 0.476, 9.948], [0.85, 5.363, 1.02], [8.439, 6.653, 4.115], [11.18, 0.601, 1.779], [7.525, 6.423, 9.826], [9.112, 10.888, 1.794], [6.242, 3.636, 3.57], [2.736, 2.041, 7.617], [4.473, 0.615, 5.771], [5.971, 7.442, 8.127], [11.287, 9.263, 1.278]], "O": [[8.54, 0.915, 10.61], [11.168, 11.011, 10.984], [2.904, 9.73, 2.429], [5.526, 1.079, 3.013], [4.459, 0.279, 8.625], [10.112, 4.244, 6.16], [2.315, 6.988, 2.591], [1.654, 2.027, 0.955], [4.968, 3.25, 6.11], [8.085, 6.319, 6.859], [8.923, 8.564, 11.633], [9.821, 7.094, 1.903], [9.261, 3.086, 9.093], [11.225, 0.503, 8.533], [4.62, 6.6, 10.371], [6.857, 8.628, 2.498], [11.149, 6.712, 6.169], [2.754, 2.582, 4.913], [2.713, 10.888, 7.406], [6.556, 8.549, 10.644], [2.156, 7.088, 11.034], [9.068, 1.272, 6.751], [8.873, 3.339, 0.019], [4.071, 8.002, 0.9], [8.685, 4.779, 2.158], [0.922, 5.192, 9.828]], "Si": [[9.175, 3.32, 1.608], [0.712, 6.149, 11.147], [8.205, 8.018, 10.308], [0.168, 0.615, 10.012], [8.662, 0.424, 5.432], [5.688, 0.38, 4.528], [3.401, 8.207, 2.457], [3.701, 2.149, 6.239], [6.949, 2.145, 3.376], [9.466, 5.963, 3.04], [0.151, 4.523, 2.392], [9.618, 0.624, 2.691], [4.371, 6.594, 4.951], [9.394, 2.276, 10.489], [0.037, 1.983, 0.895], [6.773, 9.919, 5.853], [7.699, 7.203, 8.167], [5.199, 8.205, 6.837], [2.246, 4.194, 4.618], [10.404, 7.98, 0.625], [2.34, 5.439, 1.921], [10.618, 10.785, 0.96], [5.278, 4.248, 4.781], [5.955, 8.779, 3.787], [11.184, 5.259, 5.427], [3.623, 6.677, 0.014], [2.757, 0.584, 8.519], [4.34, 11.156, 7.147], [5.972, 7.222, 9.806], [7.399, 6.638, 5.353]]}}, "run_times": ["melt and quench on the learned potential PET-MAD-S 1.6 (with VASP's single points, to correct its pressure), 6 runs (97 to 102 atoms): 7,676 to 8,252 s each on 4 vCPUs (AMD EPYC).", "r²SCAN+rVV10 relaxation in VASP, 6 runs (97 to 102 atoms): 496 to 1,574 s each on 16 vCPUs (AMD EPYC, Intel Xeon).", "r²SCAN response to a field in VASP, 4 runs (98 to 102 atoms): 868 to 1,337 s each on 16 vCPUs (AMD EPYC, Intel Xeon).", "r²SCAN+rVV10 force constants in VASP, 4 runs (98 to 102 atoms): 473 to 719 s each on 16 vCPUs (AMD EPYC, Intel Xeon).", "r²SCAN+rVV10 elastic constants in VASP, 6 runs (97 to 102 atoms): 688 to 1,745 s each on 16 vCPUs (AMD EPYC, Intel Xeon).", "HSE06 levels in VASP, 4 runs (98 to 102 atoms): 181 to 279 s each on 16 vCPUs (AMD EPYC, Intel Xeon).", "r²SCAN optical spectrum in VASP, 4 runs (98 to 102 atoms): 678 to 1,194 s each on 16 vCPUs (AMD EPYC, Intel Xeon)."]}